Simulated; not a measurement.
{"formula": "Na3Pu4O12", "space_group": "P-1", "property": "effective masses", "method": {"name": "r²SCAN without spin–orbit coupling or phonons, as the bare bands' conductivity masses, averaged over each edge's carriers at 300 K", "program": "The DFT code and BoltzTraP2 26.3.1"}, "notes": ["A carrier's mass is the harmonic mean over directions.", "The distance to the next band is the least at one k-point, among the states within 0.1 eV of the edge.", "A density-of-states mass is that of one band with both spins which would hold as many carriers.", "The moments are held in their order, which a real crystal may have lost at 300 K. Another order, even of nearly the same energy, can halve or double a heavy mass.", "In reality an actinide's 5f bands are much changed by spin–orbit coupling and by correlation, which are left out, so the figures for any edge that is made of them are only a rough guide.", "Coordinates of k are in the reciprocal axes of the conventional cell.", "The remaining notes are on the crystal's structure and ground state.", "A partly filled 5f shell has several states in r²SCAN, and a calculation can end in one that is up to 0.1 eV per atom above the lowest, with another gap and another ranking of the magnetic orders. An order of the 5f electrons can distort a crystal far more here than it really does: in our tests it strained a cubic one by 3.5%.", "r²SCAN puts the filled 5f levels of plutonium too high and the empty ones too low, so the real gap may be much wider than r²SCAN's, as it was by 1.5 to 2 eV in our tests of three dioxides.", "With spin–orbit coupling a gap in r²SCAN is usually too narrow, so it needn't be nearer the real one than the gap without.", "r²SCAN can choose the wrong magnetic order, or give one to a crystal that really has none."], "caution": "Some of these results are doubtful; see the notes after them.", "values": {"electron_mass_mₑ": 7.6, "electron_masses_by_direction_mₑ": {"at 7° from [011]": 3.6, "at 19° from [110]": 14, "at 18° from [101]": 20}, "electron_density_of_states_mass_mₑ": 4.0, "effective_density_of_conduction_states_at_300_K_per_cm3": 2e+20, "conduction_bottom_at": "zone-boundary point k = (0.5, 0, 0)", "distance_to_the_next_conduction_band_of_its_spin_eV": 0.2, "distance_to_the_conduction_bottom_of_the_other_spin_eV": 0.47, "hole_mass_mₑ": 3.7, "hole_masses_by_direction_mₑ": {"at 5° from [101]": 1.7, "at 5° from [011]": 7.1, "at 6° from [110]": 16}, "hole_density_of_states_mass_mₑ": 3.0, "effective_density_of_valence_states_at_300_K_per_cm3": 1.3e+20, "valence_top_at": "zone-boundary point k = (0.5, −0.5, 0.5)", "distance_to_the_next_valence_band_of_its_spin_eV": 0.11, "distance_to_the_valence_top_of_the_other_spin_eV": 0.23}, "structure": {"cell": {"a": 7.024, "b": 7.122, "c": 7.124, "alpha": 109.34, "beta": 108.55, "gamma": 108.64}, "sites": [["Na", "1a", 0, 0, 0], ["Na", "1e", 0.5, 0.5, 0], ["Na", "1f", 0.5, 0, 0.5], ["Pu", "1b", 0, 0, 0.5], ["Pu", "1c", 0, 0.5, 0], ["Pu", "1d", 0.5, 0, 0], ["Pu", "1h", 0.5, 0.5, 0.5], ["O", "2i", 0.0959, 0.8189, 0.3217], ["O", "2i", 0.175, 0.4003, 0.1801], ["O", "2i", 0.2264, 0.0255, 0.8095], ["O", "2i", 0.2778, 0.6872, 0.0036], ["O", "2i", 0.3241, 0.3226, 0.5963], ["O", "2i", 0.4832, 0.1858, 0.2788]], "relaxed_in": "r²SCAN", "starting_structure": "a calculated one from the Alexandria database"}, "ground_state": {"method": "r²SCAN", "program": "dft", "energy_above_hull_meV_per_atom": 100, "magnetic_order": "ferrimagnetic"}, "notes_on_the_results": {"notes": ["The gap of these bands, 0.62 eV, is well under HSE06's, 2.16, so their edges may be other states than the real ones, or have other shapes.", "The remaining notes are on the crystal's structure and ground state.", "The crystal's relaxation began in space group Im-3 with 19 atoms in the primitive cell, and didn't keep that symmetry.", "The ground state's moments on plutonium are the spins alone, without the orbital moments that spin–orbit coupling brings. The real moments on plutonium, and their order, may be quite different, or they may vanish.", "Against the structure on which the magnetic orders were first compared, the lowest one's relaxation strains the crystal by up to 2.4% and shifts atoms by up to 0.24 Å."], "on_the_method": {"known_error": "We have no test on magnets or on bands as narrow as its electrons' and holes', whose masses depend strongly on the functional, and whose real carriers often hop as small polarons."}}, "run_times": {"this_property": ["r²SCAN single point with band energies, 5 runs (19 atoms, 6×6×6 k-mesh, spin-polarised): from 5.4 min (bands at 320 k-points) to 8.7 min (bands at 112 k-points) on 16 vCPUs (Intel Xeon), summing to 36 min.", "BoltzTraP2, band interpolation and Boltzmann transport (19 atoms, 12 bands, 621 irreducible k-points): 16 s on 4 vCPUs (Intel Xeon).", "Together these used 9.6 vCPU-hours."]}}